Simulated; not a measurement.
{"film": "Ru", "face": "Ru(0001)", "precursor": "RuCp2", "co_reactants": ["O3"], "abbreviations": {"CpH": "cyclopentadiene, C5H6", "Cp": "cyclopentadienyl, C5H5"}, "about": "A calculated cycle of thermal atomic layer deposition (ALD), in growth on one face of the film itself, so it says nothing of nucleation on another material. Its values are calculated, and use a measurement only where they say so. The precursor and the process may never have been tried, and volatility wasn't calculated. * marks an adsorbed species, (g) a gas and (s) a solid. Formulas show which atoms are joined, and no multiple bonds.", "caveat": "In rev-vdW-DF2's tests of this slab with Cl, CO and an adatom, a finer k-mesh than the energies' moved an energy of adsorption by up to 0.01 eV (0.5%), a wider cell (where the site was the same) by 0.01 eV (0.6%), and more held layers by 0.07 eV (3.3%), where the percentages are of those energies' mean size.", "series": ["Thermal ALD on Ru(0001) with O3, in which the metal's precursor changes", "Thermal ALD on Ru(0001) from RuCp2, in which the co-reactant changes", "Thermal ALD from RuCp2 and O3, in which the film or its face changes"], "conditions": "RuCp2 at 10 Pa for 2 s, then O3 at 100 Pa for 10 s, each followed by 5 s in vacuum.", "method": {"slab": "The slab was cut from the crystal at rev-vdW-DF2's lattice (a = 2.711, c = 4.276 Å), and is 6.4 Å thick, with its lowest 50% of atoms held.", "dft": "Plane-wave PAW DFT in our DFT code. Each adsorbed fragment and each step was calculated alone on a slab about 11 to 14 Å wide. Learned potentials proposed poses and paths, and rev-vdW-DF2 gave the structures and the adsorbates' harmonic vibrations. r²SCAN+rVV10, optB88-vdW and RPBE are single points on those. optB88-vdW is close kin to rev-vdW-DF2, so their agreement shows little. RPBE has no dispersion, and can leave a molecule unbound on those structures, which acts as a false barrier to its landing, so its kinetics means little for bulky precursors.", "network": "The steps were listed by rule: the loss of each ligand, the scissions of small fragments, chosen transfers of H and of ligands, and the ways to volatile products. A step outside that list may be faster. A metal complex or silane that any of our cycles doses is taken only in the pose in which it lands, even where a step makes it on the face. Some have a form that is lower by 0.2 to about 2 eV, so such a step can be far too slow. A larger ligand breaks down only by the one or two routes that a rough search with the learned potential PET-MAD found easiest, and takes H in one order. That choice matters: for one Ru precursor, adding other cycles' carbon fragments cut the growth 7 to 600 times, and the precursor's own deposition thousands of times.", "rates": "Harmonic transition-state theory, on the adsorbates' own modes less a saddle's lowest, with those under 50 cm⁻¹ raised to that, and ideal gases with their full entropy. There's no tunnelling, and equivalent paths count once. Diffusion and a molecule's landing in its adsorbed state are assumed to have no barrier. An atom joins or leaves a solid, with no barrier, as a bare adatom. On a flat face a lone one usually lies well above the solid, so the last ligand may leave more easily at a real step or island. A metal atom can also do so with one of the face's O, as at a kink, and in a further run with one halogen. Either can give etching, which may or may not be real. Where DFT's layers of a compound film's own elements, or of Al or Zn, gather into islands, atoms also pass straight between those and the solids, which can speed etching as well as growth, though a step's values are a lone adatom's. Other atoms first have to leave theirs.", "simulation": "Our own mean-field rate equations, with 15 sites a nm² and nothing fitted to measurements, ran from the clean face for up to 100 cycles. Residues can go on building up for thousands, so even a growth that isn't marked as still changing may later fall, or stop. By-products never return, one with a metal, Si or B but no C or H leaves no faster than its vapour pressure in that functional allows (where it isn't also a reactant, and the calculated solids and 100 Pa of O2 can make it up; RPBE's is often many powers of ten above the others', and can give false etching), and the face keeps its structure. In a cycle, residues stay on top and block the face, and a solid that their chemical potentials favour is only noted. The precursor was also run by itself, on the steps that all its cycles on this face share, and once more with its metal's carbides, nitrides, oxides and phosphides free to grow and one atomic layer of the film within reach. Any carbon of its own can also become graphite, with no barrier, in a third such run, and in no other. In those three its own O, and its N except on a nitride, are crowded as its other fragments are. No other solid has a surface of its own, so the model can miss the growth of an oxide that ends a real window. The cycles ended sooner only where they repeated exactly, or were very slow to integrate. Any others are marked as still changing if their deposit varied by over 5% plus 0.005 atoms a nm² in the last 30, unless they swing. A swing's mean can depend on the time steps. Bare foreign adatoms that are under 1e-20 a site name no solid, unless the face also holds islands of them, or bare carbon chains.", "crowding": "A fragment's binding weakens as in DFT's layers of it, or of one with the same two or more atoms other than H, and steeply beyond the densest, which a small cell can make too sharp for a large ligand. Any other, and NH3, is raised by the layer's spreading pressure times its van der Waals footprint, and if it's volatile by at most its binding. Any attraction in DFT's layers is left out, unless single atoms gather into islands. A gas with a calculated vapour pressure counts as volatile above 1e-4 Pa, a sharp switch that can itself start or stop the growth. Only this cycle's own layers lend their curves, so another cycle on this face may crowd the same fragment differently. A molecule that may lie on top of the layer takes almost no room, so one that evaporates slowly can pile up past a layer. A metal complex's saddle is raised as its reactants are, and any other by the mean of its two sides. There are no hydrogen bonds between unlike species, so NH3 and H2O are hindered too much. In 5678 of our rev-vdW-DF2 calculations of a fragment or a saddle in a layer of another, made after this rule was chosen, the mean rise was 0.52 eV, and 0.80 eV by this rule, whose mean error was 0.50 eV (77% of the rises' mean size). 40% of those layers were of O, CO, Cl or F, and 75% on pure metals. A full layer can jam, since a step's products need their whole size in it, which can give a false lack of growth. Growth can be very sensitive to those sizes: making one residue 7% smaller cut one cycle's a hundredfold, and giving fragments that differ only in H their own sizes, in place of one, moved some onsets by over 200 K, in several functionals alike. The model also assumes that H crowds only H, that bare metal atoms crowd only each other, that a co-reactant's own O, N, halogen, Si, B, Al or Zn species crowd only each other (but for O beside a halide or oxide precursor), and that all the rest crowd each other. In DFT's layers those groups do crowd each other. The assumption stands in for a real layer's defects and for reactions on top of it, so the groups' amounts can add up to more than a real face holds. One further run has a single group. Where a layer was calculated in two cells, and its lone fragment binds more strongly in the wider one than in the narrower, that gain is left out, as is any smaller repulsion."}, "checks_against_measurements": ["This model missed our pass mark against published processes (70% of each outcome right, and temperatures within 50 K, better than guessing their median and 75% in order). So did an earlier version, whose cases guided its changes. It ran at its own doses, on flat faces, and is fitted to no case, but wasn't built blind to any. Growth counted, self-limited or not, at any temperature that the paper tried, unless one foreign solid stayed favoured. The figures are rev-vdW-DF2's. Its new cases are too few for a pass. Of 6 processes that grew the metal, it grew it in 3, but all of those are just old cases with one more dose. In 6 that grew an oxide or a nitride, it grew no metal, but nothing else either. For 7 precursors, its temperatures of decomposition were a mean 219 K from the published ones (42% of the absolute temperature; +162 K with its sign), or 120 K (23%; +40 K) if their carbon can become graphite, against 85 K for guessing their median. Many of the published ones are only upper bounds, and one is disputed. On the old cases, which are no test of the changes, it grew the metal in 19 of the 24 that did (RPBE in 4, and rev-vdW-DF2 in 2 if every adsorbate crowds every other), and wrongly in 3 of the 11 that didn't. It was off by 78 K (16%; +58 K) in 18 lowest reported temperatures of growth, against 47 K for guessing, and by 267 K (50%; +255 K) in 8 of decomposition, or 126 K (24%; +37 K) with graphite, against 86 K. Temperatures outside 50 to 650 °C count as those ends, and without graphite 9 of the 15 precursors didn't decompose below 650 °C. Most of the processes that grew the metal burn the ligands of Ru, Rh or Ir, and none confirms the model's growth from a chloride, or of a silicide or an aluminide.", "Against the tabulated enthalpies of 26 whole reactions of 12 precursors (halides, carbonyls and RuO₄), for each molecule of precursor, the mean absolute error was 1.57 eV (47% of the mean size) in rev-vdW-DF2, 1.59 (47%) in r²SCAN+rVV10, 1.94 (57%) in optB88-vdW and 1.76 (52%) in RPBE. Every one was too far uphill in every method, so the methods' spread doesn't show this error. VASP repeated three of them in all but RPBE, and was a further 0.05 to 0.36 eV uphill (2% to 13% of the error). In rev-vdW-DF2, 93 differences between them of over 0.3 eV (5.1 on average) were 15% off, and 95% had the right sign. So rev-vdW-DF2 missed our pass mark (0.5 eV and 15%). For 3 that burn two precursors' ligands, the mean absolute error was 5.53 eV (8.9% of the mean size) in rev-vdW-DF2, 4.46 (7.1%) in r²SCAN+rVV10, 5.67 (9.1%) in optB88-vdW and 4.88 (7.8%) in RPBE. So rev-vdW-DF2 missed our pass mark (the same).", "Against 15 barriers of small molecules on Ru, Rh, Ir and NiAl, derived from measurements (three are those of functionals that match molecular beams, one of them RPBE), the mean absolute error was 0.41 eV (46% of the mean size) in rev-vdW-DF2, 0.50 (55%) in r²SCAN+rVV10, 0.35 (39%) in optB88-vdW and 0.16 (18%) in RPBE. On average rev-vdW-DF2 put the 7 from the gas 0.56 eV (77%) too low, the 5 splittings on the surface 0.29 eV (31%) too low and the 3 recombinations 0.28 eV (22%) too high. In rev-vdW-DF2, 29 differences between them of over 0.2 eV (0.87 on average) were 58% off, and 86% had the right sign. So rev-vdW-DF2 missed our pass mark (0.2 eV and 25%, with differences under 50% off and 85% right in sign). RPBE met it. Trends between faces are barely tested. No measured case had a halogen, a precursor or a large ligand, or was on Mo or a silicide.", "Against 9 binding energies of H, O and small molecules on Ru, Rh and Ir, derived from measurements, the mean absolute error was 0.33 eV (29% of the mean size) in rev-vdW-DF2, 0.49 (43%) in r²SCAN+rVV10, 0.33 (29%) in optB88-vdW and 0.29 (25%) in RPBE. In rev-vdW-DF2, all of them were too strong. RPBE's error is mostly that of NH₃ and two alkanes, which it binds too weakly or not at all. In rev-vdW-DF2, 7 differences between them of over 0.2 eV (0.61 on average) were 25% off, and 100% had the right sign. So rev-vdW-DF2 missed our pass mark (0.2 eV and 25%, with differences under 50% off and 85% right in sign). Trends between faces are barely tested. No measured case had a halogen, a precursor or a large ligand, or was on Mo or a compound."], "this_network": {"fragments": 81, "steps": {"with a saddle": 137, "with no saddle on their lowest proposed path": 3, "with an estimated top": 3, "dropped, since a fragment of theirs falls apart by itself": 1}, "layers": 12}, "how_steps_are_given": "Each functional's list is the reaction energy and the barrier (electronic, in eV), and log10 of the rate constant per second at 200, 300 and 400 °C. All are for the bare face, and count from reactants that lie apart, so crowding changes them. A rate is the constant times each reactant's coverage, and a landing's is for one site at its dose's pressure. The bonds and the prefactor are rev-vdW-DF2's, and the prefactor goes with the electronic barrier at 300 °C. The lists of fastest steps rank only scissions, chosen transfers and desorption, and not additions or most other reverse steps, which may be faster.", "cycle": {"simulation": "rev-vdW-DF2's at 375 °C", "outcome": "self-limited growth", "its last cycle's balance for each Ru atom, to two figures, without traces but with side reactions, which an endless supply of gas can make huge": "RuCp2(g) + 7.3e+06 O3(g) → Ru(s) + 8.2 CO2(g) + 1.9 CO(g) + 4.5 H2(g) + 1.1e+07 O2(g) + 0.48 H2O(g)", "route": "One closed route along that cycle's net flows, for one unit of Ru. Others run beside it, so its net reaction needn't be the balance.", "net": {"reaction": "RuCp2(g) + 20 O3(g) → Ru(s) + 10 CO2(g) + 5 H2(g) + 20 O2(g)", "electronic energy, and free energy at 200, 300 and 400 °C with each gas at 1 bar, in eV": {"rev-vdW-DF2": [-66.87, -76.54, -78.47, -80.36], "r²SCAN+rVV10": [-75.87, -85.54, -87.47, -89.36], "optB88-vdW": [-68.21, -77.89, -79.81, -81.71], "RPBE": [-69.6, -79.27, -81.2, -83.09]}, "agreement": "The functionals agree on the sign at 300 °C, where they differ by up to 9.00 eV, or 11% of its mean size.", "by_other_methods": {"about": "Enthalpy at 298 K, partly from measurement. The gases and the solid's free atoms are in each method, in Gaussians, with rev-vdW-DF2's vibrations. The atoms condense by their elements' measured enthalpies of sublimation (CRC Handbook, 2000), and a compound forms from its elements in rev-vdW-DF2. It has no spin–orbit coupling, whose lowering of a heavy atom would put deposition further downhill. No rate or simulation uses it. Against the tabulated enthalpies of 12 reductions of gaseous halides and oxides by H₂, the mean absolute error was 0.46 eV (20% of the mean size) in ωB97M-V, 0.55 (23%) in ωB97M(2) and 0.35 (15%) in CCSD(T). So ωB97M-V missed our pass mark (0.5 eV and 15%). On the 26 reactions by which the slabs' methods were checked, the mean absolute error was 0.72 eV (21% of the mean size) in ωB97M-V, 0.85 (25%) in ωB97M(2) and 0.32 (9.4%) in CCSD(T). On the 3 that burn ligands, the mean absolute error was 1.68 eV (2.7% of the mean size) in ωB97M-V, 1.68 (2.7%) in ωB97M(2) and 0.32 (2.1%) in CCSD(T) (on the 1 that gave a value). No scored case had Rh or Ir.", "enthalpy_at_25_°C_eV": {"CCSD(T)": -73.97, "ωB97M-V": -80.19, "ωB97M(2)": -79.08}}}, "doses": [{"dose": "RuCp2", "sum": "RuCp2(g) + 4 O* → Ru(s) + 2 CCHCHC* + 2 CO2(g) + 3 H2(g)", "steps": [{"step": "RuCp2(g) → RuCp2*", "rev-vdW-DF2": [-1.12, 0.0, 3.7, 3.7, 3.6], "r²SCAN+rVV10": [-1.43, 0.0, 3.7, 3.7, 3.6], "optB88-vdW": [-1.06, 0.0, 3.7, 3.7, 3.6], "RPBE": [0.53, 0.53, -5.1, -3.9, -3.1]}, {"step": "RuCp2* → Ru(cyclo[CCHCHCHCH])(Cp)* + H*", "rev-vdW-DF2": [-2.46, 0.27, 11.1, 11.3, 11.5], "r²SCAN+rVV10": [-2.57, 0.28, 10.9, 11.2, 11.4], "optB88-vdW": [-2.38, 0.31, 10.6, 11.0, 11.3], "RPBE": [-1.73, 0.23, 11.5, 11.7, 11.9], "bonds_at_the_saddle": "C–H 1.50 Å", "log10_prefactor": 13.7}, {"step": "Ru(cyclo[CCHCHCHCH])(Cp)* → Ru(Cp)* + cyclo[CCHCHCHCH]*", "rev-vdW-DF2": [0.47, 0.79, 4.9, 6.3, 7.4], "r²SCAN+rVV10": [0.43, 0.83, 4.5, 6.0, 7.1], "optB88-vdW": [0.45, 0.77, 5.1, 6.5, 7.5], "RPBE": [0.3, 0.75, 5.3, 6.7, 7.7], "bonds_at_the_saddle": "Ru–C 2.85 Å", "log10_prefactor": 13.3}, {"step": "Ru(Cp)* → Ru(cyclo[CCHCHCHCH])* + H*", "rev-vdW-DF2": [-0.18, 0.96, 3.2, 4.7, 5.8], "r²SCAN+rVV10": [-0.27, 0.98, 3.0, 4.5, 5.6], "optB88-vdW": [0.02, 1.08, 1.9, 3.7, 4.9], "RPBE": [0.57, 1.27, -0.1, 2.0, 3.5], "bonds_at_the_saddle": "C–H 1.51 Å", "log10_prefactor": 13.1}, {"step": "Ru(cyclo[CCHCHCHCH])* → Ru* + cyclo[CCHCHCHCH]*", "rev-vdW-DF2": [0.45, 0.8, 4.8, 6.3, 7.4], "r²SCAN+rVV10": [0.51, 0.89, 3.9, 5.5, 6.7], "optB88-vdW": [0.44, 0.77, 5.2, 6.6, 7.6], "RPBE": [0.42, 0.79, 5.0, 6.5, 7.5], "bonds_at_the_saddle": "Ru–C 2.68 Å", "log10_prefactor": 13.4}, {"step": "cyclo[CCHCHCHCH]* → CHCHCHCHC*", "times": "2", "rev-vdW-DF2": [-0.91, 0.58, 7.0, 8.0, 8.8], "r²SCAN+rVV10": [-1.05, 0.6, 6.8, 7.9, 8.6], "optB88-vdW": [-0.84, 0.62, 6.6, 7.7, 8.5], "RPBE": [-0.83, 0.61, 6.7, 7.8, 8.5], "bonds_at_the_saddle": "C–C 1.95 Å", "log10_prefactor": 13.2}, {"step": "CHCHCHCHC* → CCHCHCHC* + H*", "times": "2", "rev-vdW-DF2": [-0.42, 0.15, 12.3, 12.5, 12.6], "r²SCAN+rVV10": [-0.45, 0.15, 12.4, 12.5, 12.7], "optB88-vdW": [-0.41, 0.17, 12.2, 12.4, 12.5], "RPBE": [-0.42, 0.15, 12.4, 12.5, 12.7], "bonds_at_the_saddle": "C–H 1.54 Å", "log10_prefactor": 13.9}, {"step": "CCHCHCHC* → CCHCCHC* + H*", "times": "2", "rev-vdW-DF2": [0.57, 1.16, 2.6, 4.5, 5.8], "r²SCAN+rVV10": [0.56, 1.18, 2.4, 4.2, 5.6], "optB88-vdW": [0.7, 1.29, 1.2, 3.3, 4.8], "RPBE": [0.69, 1.28, 1.4, 3.4, 4.9], "bonds_at_the_saddle": "C–H 1.55 Å", "log10_prefactor": 14.6}, {"step": "CCHCCHC* → CCHC* + CHC*", "times": "2", "rev-vdW-DF2": [0.12, 1.18, 1.5, 3.7, 5.2], "r²SCAN+rVV10": [0.03, 1.19, 1.4, 3.6, 5.1], "optB88-vdW": [0.18, 1.19, 1.4, 3.5, 5.0], "RPBE": [0.13, 1.2, 1.3, 3.5, 5.0], "bonds_at_the_saddle": "C–C 2.12 Å", "log10_prefactor": 14.0}, {"step": "CHC* → C2* + H*", "times": "2", "rev-vdW-DF2": [0.48, 1.31, 0.7, 2.9, 4.5], "r²SCAN+rVV10": [0.42, 1.31, 0.7, 2.9, 4.5], "optB88-vdW": [0.52, 1.35, 0.3, 2.6, 4.2], "RPBE": [0.55, 1.37, 0.0, 2.4, 4.0], "bonds_at_the_saddle": "C–H 1.60 Å", "log10_prefactor": 14.4}, {"step": "CCHC* + H* → CHCHC*", "times": "2", "rev-vdW-DF2": [-0.09, 0.56, 7.3, 8.3, 9.1], "r²SCAN+rVV10": [-0.06, 0.6, 6.9, 8.0, 8.8], "optB88-vdW": [-0.17, 0.56, 7.3, 8.4, 9.1], "RPBE": [-0.14, 0.56, 7.3, 8.4, 9.1], "bonds_at_the_saddle": "C–H 1.67 Å", "log10_prefactor": 13.3}, {"step": "C2* + O* → CCO*", "times": "2", "rev-vdW-DF2": [0.15, 2.1, -9.1, -5.2, -2.5], "r²SCAN+rVV10": [0.38, 2.34, -11.6, -7.3, -4.2], "optB88-vdW": [0.06, 2.11, -9.2, -5.3, -2.5], "RPBE": [-0.3, 2.02, -8.3, -4.5, -1.9], "bonds_at_the_saddle": "C–O 1.78 Å", "log10_prefactor": 13.3}, {"step": "CCO* → CO* + C*", "times": "2", "rev-vdW-DF2": [-0.63, 0.38, 9.0, 9.6, 10.0], "r²SCAN+rVV10": [-0.81, 0.31, 9.7, 10.2, 10.6], "optB88-vdW": [-0.62, 0.43, 8.4, 9.2, 9.7], "RPBE": [-0.59, 0.44, 8.4, 9.1, 9.6], "bonds_at_the_saddle": "C–C 1.76 Å", "log10_prefactor": 13.0}, {"step": "CHCHC* + C* → CCHCHC*", "times": "2", "rev-vdW-DF2": [-0.28, 1.02, 2.0, 3.9, 5.3], "r²SCAN+rVV10": [-0.14, 1.16, 0.5, 2.7, 4.2], "optB88-vdW": [-0.3, 1.04, 1.8, 3.8, 5.1], "RPBE": [-0.34, 1.01, 2.1, 4.0, 5.4], "bonds_at_the_saddle": "C–C 2.00 Å", "log10_prefactor": 12.9}, {"step": "CO* + O* → CO2*", "times": "2", "rev-vdW-DF2": [1.39, 1.67, -4.9, -1.8, 0.4], "r²SCAN+rVV10": [1.45, 1.85, -6.7, -3.3, -0.9], "optB88-vdW": [1.46, 1.68, -5.0, -1.9, 0.3], "RPBE": [1.5, 1.68, -4.9, -1.8, 0.3], "bonds_at_the_saddle": "O–C 1.69 Å", "log10_prefactor": 12.9}, {"step": "CO2* → CO2(g)", "times": "2", "rev-vdW-DF2": [0.5, 0.5, 10.9, 11.8, 12.4], "r²SCAN+rVV10": [0.74, 0.74, 8.3, 9.7, 10.6], "optB88-vdW": [0.45, 0.45, 11.4, 12.2, 12.8], "RPBE": [-0.37, 0.0, 13.0, 13.1, 13.1], "log10_prefactor": 16.2}, {"step": "2 H* → H2*, with no saddle by assumption", "times": "3", "note": "Many starts of H2* fell apart as they relaxed on the learned potential PET-MAD, so the simulation lets it split and rejoin with no saddle, beside any path that has one. DFT didn't test that.", "reaction_energy_eV": {"rev-vdW-DF2": 0.71, "r²SCAN+rVV10": 0.77, "optB88-vdW": 0.67, "RPBE": 0.66}}, {"step": "H2* → H2(g)", "times": "3", "rev-vdW-DF2": [0.52, 0.52, 9.1, 9.9, 10.5], "r²SCAN+rVV10": [0.69, 0.69, 7.3, 8.5, 9.3], "optB88-vdW": [0.44, 0.44, 9.9, 10.6, 11.1], "RPBE": [0.28, 0.28, 11.6, 12.0, 12.3], "log10_prefactor": 14.5}, {"step": "Ru* → Ru(s)", "reaction_energy_eV": {"rev-vdW-DF2": -1.34, "r²SCAN+rVV10": -1.37, "optB88-vdW": -1.26, "RPBE": -1.24}}]}, {"dose": "O3", "sum": "2 CCHCHC* + 20 O3(g) → 8 CO2(g) + 2 H2(g) + 20 O2(g) + 4 O*", "steps": [{"step": "CCHCHC* → CHCHC* + C*", "times": "2", "rev-vdW-DF2": [0.28, 1.3, -0.4, 1.9, 3.6], "r²SCAN+rVV10": [0.14, 1.3, -0.4, 2.0, 3.6], "optB88-vdW": [0.3, 1.33, -0.7, 1.7, 3.4], "RPBE": [0.34, 1.35, -1.0, 1.5, 3.2], "bonds_at_the_saddle": "C–C 2.00 Å", "log10_prefactor": 13.4}, {"step": "O3(g) → O2* + O*", "times": "20", "note": "No minimum was found for O3*, whose pieces stand for it.", "rev-vdW-DF2": [-5.37, 0.0, 5.1, 5.0, 5.0], "r²SCAN+rVV10": [-5.83, 0.0, 5.1, 5.0, 5.0], "optB88-vdW": [-5.46, 0.0, 5.1, 5.0, 5.0], "RPBE": [-4.38, 0.0, 5.1, 5.0, 5.0]}, {"step": "CHCHC* → CCHC* + H*", "times": "2", "rev-vdW-DF2": [0.09, 0.65, 7.6, 8.6, 9.3], "r²SCAN+rVV10": [0.06, 0.66, 7.5, 8.5, 9.2], "optB88-vdW": [0.17, 0.73, 6.7, 7.9, 8.7], "RPBE": [0.14, 0.7, 7.0, 8.1, 8.9], "bonds_at_the_saddle": "C–H 1.67 Å", "log10_prefactor": 14.3}, {"step": "CCHC* → CHC* + C*", "times": "2", "rev-vdW-DF2": [-0.33, 0.91, 4.3, 5.9, 7.1], "r²SCAN+rVV10": [-0.47, 0.86, 4.7, 6.3, 7.4], "optB88-vdW": [-0.3, 0.95, 3.9, 5.6, 6.8], "RPBE": [-0.27, 0.96, 3.7, 5.5, 6.7], "bonds_at_the_saddle": "C–C 1.90 Å", "log10_prefactor": 13.9}, {"step": "CHC* + O* → CHCO*", "times": "2", "rev-vdW-DF2": [0.84, 2.14, -9.6, -5.6, -2.8], "r²SCAN+rVV10": [0.98, 2.37, -12.0, -7.6, -4.5], "optB88-vdW": [0.85, 2.1, -9.2, -5.3, -2.5], "RPBE": [0.65, 2.05, -8.7, -4.9, -2.2], "bonds_at_the_saddle": "C–O 1.81 Å", "log10_prefactor": 13.2}, {"step": "CHCO* → CO* + CH*", "times": "2", "rev-vdW-DF2": [-0.89, 0.36, 10.0, 10.6, 11.1], "r²SCAN+rVV10": [-0.95, 0.43, 9.3, 10.1, 10.6], "optB88-vdW": [-0.99, 0.34, 10.2, 10.8, 11.3], "RPBE": [-1.11, 0.26, 11.1, 11.5, 11.9], "bonds_at_the_saddle": "C–C 1.74 Å", "log10_prefactor": 13.8}, {"step": "O2* → O2(g)", "times": "20", "rev-vdW-DF2": [1.0, 1.0, 5.8, 7.5, 8.7], "r²SCAN+rVV10": [0.82, 0.82, 7.7, 9.1, 10.1], "optB88-vdW": [1.02, 1.02, 5.5, 7.3, 8.5], "RPBE": [0.36, 0.36, 12.6, 13.1, 13.1], "log10_prefactor": 16.3}, {"step": "CH* → C* + H*", "times": "2", "rev-vdW-DF2": [0.05, 0.84, 5.2, 6.6, 7.6], "r²SCAN+rVV10": [-0.04, 0.82, 5.4, 6.8, 7.8], "optB88-vdW": [0.11, 0.9, 4.6, 6.1, 7.2], "RPBE": [0.12, 0.9, 4.7, 6.2, 7.2], "bonds_at_the_saddle": "C–H 1.62 Å", "log10_prefactor": 14.1}, {"step": "C* + O* → CO*", "times": "6", "rev-vdW-DF2": [0.25, 2.28, -10.4, -6.1, -3.2], "r²SCAN+rVV10": [0.44, 2.51, -12.7, -8.1, -4.8], "optB88-vdW": [0.18, 2.3, -10.6, -6.3, -3.3], "RPBE": [-0.21, 2.21, -9.6, -5.5, -2.6], "bonds_at_the_saddle": "C–O 1.77 Å", "log10_prefactor": 13.9}, {"step": "CO* + O* → CO2*", "times": "8", "values": "as above"}, {"step": "CO2* → CO2(g)", "times": "8", "values": "as above"}, {"step": "2 H* → H2*, with no saddle by assumption", "times": "2", "values": "as above"}, {"step": "H2* → H2(g)", "times": "2", "values": "as above"}]}]}, "competing_reactions": {"fastest_steps_of_each_reactant_and_ligand": {"RuCp2*": [{"step": "RuCp2* → Ru(cyclo[CCHCHCHCH])(Cp)* + H*", "values": "as above"}, {"step": "RuCp2* → RuCp2(g)", "rev-vdW-DF2": [1.12, 1.12, 4.2, 6.2, 7.6], "r²SCAN+rVV10": [1.43, 1.43, 0.9, 3.4, 5.2], "optB88-vdW": [1.06, 1.06, 4.8, 6.7, 8.0], "RPBE": [-0.53, 0.0, 13.0, 13.1, 13.1], "log10_prefactor": 16.0}, {"step": "RuCp2* + O* → Ru(cyclo[CCHCHCHCH])(Cp)* + OH*", "rev-vdW-DF2": [-1.73, 0.83, 4.5, 5.9, 6.9], "r²SCAN+rVV10": [-1.76, 0.93, 3.4, 5.0, 6.1], "optB88-vdW": [-1.68, 0.83, 4.5, 5.9, 6.9], "RPBE": [-1.06, 0.81, 4.8, 6.1, 7.1], "bonds_at_the_saddle": "C–H 1.68 Å, H–O 1.97 Å", "log10_prefactor": 13.2}], "(Cp)*": [{"step": "(Cp)* → cyclo[CCHCHCHCH]* + H*", "rev-vdW-DF2": [0.32, 0.89, 5.0, 6.4, 7.5], "r²SCAN+rVV10": [0.28, 0.9, 4.9, 6.4, 7.4], "optB88-vdW": [0.4, 0.95, 4.3, 5.9, 7.0], "RPBE": [0.4, 0.95, 4.3, 5.9, 7.0], "bonds_at_the_saddle": "C–H 1.68 Å", "log10_prefactor": 14.2}, {"step": "(Cp)* → CHCHCHCHCH*", "rev-vdW-DF2": [-0.11, 0.89, 3.7, 5.2, 6.3], "r²SCAN+rVV10": [-0.25, 0.92, 3.3, 4.9, 6.1], "optB88-vdW": [0.02, 0.95, 3.0, 4.7, 5.9], "RPBE": [0.03, 0.96, 3.0, 4.6, 5.8], "bonds_at_the_saddle": "C–C 1.97 Å", "log10_prefactor": 13.0}, {"step": "(Cp)* + O* → cyclo[CCHCHCHCH]* + OH*", "rev-vdW-DF2": [1.05, 1.76, -4.4, -1.4, 0.8], "r²SCAN+rVV10": [1.09, 1.85, -5.4, -2.2, 0.1], "optB88-vdW": [1.09, 1.83, -5.1, -2.0, 0.3], "RPBE": [1.06, 1.82, -5.1, -1.9, 0.3], "bonds_at_the_saddle": "C–H 1.55 Å, H–O 1.18 Å", "log10_prefactor": 14.1}]}, "the_precursor_alone": {"about": "One dose and purge of the precursor on the clean face at 400 °C, in rev-vdW-DF2's simulation.", "gases_given_off_less_taken_up_per_nm2": {"H2(g)": 3.9, "RuCp2(g)": -2.0}, "left_on_each_nm2": {"CCHCHCHC*": 3.9}, "one_of_its_routes": "RuCp2(g) → Ru(s) + 2 CCHCHCHC* + 2 H2(g)", "steps": [{"step": "RuCp2(g) → RuCp2*", "values": "as above"}, {"step": "RuCp2* → Ru(cyclo[CCHCHCHCH])(Cp)* + H*", "values": "as above"}, {"step": "Ru(cyclo[CCHCHCHCH])(Cp)* → Ru(Cp)* + cyclo[CCHCHCHCH]*", "values": "as above"}, {"step": "Ru(Cp)* → Ru(cyclo[CCHCHCHCH])* + H*", "values": "as above"}, {"step": "Ru(cyclo[CCHCHCHCH])* → Ru* + cyclo[CCHCHCHCH]*", "values": "as above"}, {"step": "cyclo[CCHCHCHCH]* → CHCHCHCHC*", "times": "2", "values": "as above"}, {"step": "CHCHCHCHC* → CCHCHCHC* + H*", "times": "2", "values": "as above"}, {"step": "2 H* → H2*, with no saddle by assumption", "times": "2", "values": "as above"}, {"step": "H2* → H2(g)", "times": "2", "values": "as above"}, {"step": "Ru* → Ru(s)", "values": "as above"}]}, "by_thermodynamics": {"about": "Each reactant's most favourable overall reaction by itself or with the film, whatever its rate, among the calculated solids and this network's gases, by rev-vdW-DF2's free energy at 300 °C.", "RuCp2": {"reaction": "RuCp2(g) → Ru(s) + 15/2 C(s) + 5/2 CH4(g)", "electronic energy, and free energy at 200, 300 and 400 °C with each gas at 1 bar, in eV": {"rev-vdW-DF2": [-4.56, -5.42, -5.58, -5.74], "r²SCAN+rVV10": [-4.64, -5.5, -5.66, -5.82], "optB88-vdW": [-4.73, -5.59, -5.76, -5.91], "RPBE": [-3.37, -4.23, -4.39, -4.54]}, "agreement": "The functionals agree on the sign at 300 °C, where they differ by up to 1.37 eV, or 26% of its mean size."}, "O3": {"reaction": "3/2 Ru(s) + O3(g) → 3/2 RuO2(s)", "electronic energy, and free energy at 200, 300 and 400 °C with each gas at 1 bar, in eV": {"rev-vdW-DF2": [-6.59, -5.51, -5.3, -5.09], "r²SCAN+rVV10": [-7.4, -6.32, -6.11, -5.9], "optB88-vdW": [-7.05, -5.96, -5.75, -5.54], "RPBE": [-5.23, -4.15, -3.94, -3.73]}, "agreement": "The functionals agree on the sign at 300 °C, where they differ by up to 2.17 eV, or 41% of its mean size."}}, "decomposition_in_the_gas": {"method": "Single points in Gaussian bases in our DFT code, on PBE0-D3(BJ) structures, for the single steps that a search with the learned potential OrbMol-v2 found likeliest. Saddles have transition-state theory's rates, and bonds that break without one a ceiling, from rejoining at every collision. The rates are for 10 Pa of the vapour in 100 Pa of N2, and are forward ones alone, so less is lost where the products rejoin. Surfaces, chains and routes of several steps aren't counted, and can be far faster. Against 5 measured rates of silanes' and aluminium alkyls' eliminations at high pressure, the rates were off by a mean factor of 18.1 in ωB97M-V, 19.8 in PBE0-D3(BJ) and 86.0 in r²SCAN-D4. As free-energy barriers, in ωB97M-V, 8 differences between them of over 0.2 eV (0.68 on average) were 29% off, and 100% had the right sign. So ωB97M-V missed our pass mark (tenfold, with differences under 50% off and 85% right in sign). No transition metal's rate was checked, nor the slowing at low pressure. These rates aren't in the simulation.", "RuCp2": {"fastest_at_400_°C": "RuCp2 → Ru(cyclo[CCHCHCHCH])Cp + H", "log10 of a ceiling on the calculated channels' forward rate per second at 200, 300 and 400 °C": {"ωB97M-V": [-35.8, -26.4, -19.7], "PBE0-D3(BJ)": [-33.4, -24.4, -18.0], "r²SCAN-D4": [-32.1, -23.3, -17.1], "ωB97M(2)": [-35.1, -25.8, -19.2], "CCSD(T)": [-34.8, -25.5, -19.0]}}, "O3": {"fastest_at_400_°C": "O3 → O2 + O", "log10 of a ceiling on the calculated channels' forward rate per second at 200, 300 and 400 °C": {"ωB97M-V": [0.5, 1.8, 2.7], "PBE0-D3(BJ)": [0.5, 1.8, 2.7], "r²SCAN-D4": [-1.4, 0.2, 1.4], "ωB97M(2)": [0.3, 1.6, 2.5], "CCSD(T)": [-1.6, 0.1, 1.3]}}}}, "simulated_growth": {"about": "Simulated every 25 °C. Growth is the metal's atoms a nm² in the last cycle, and counts from 0.15. It's unlimited, as in chemical vapour deposition, if it's over 30 or if a dose of the precursor by itself still deposits over a quarter as much after 200 to 1,900 s of it, on the shared steps, which lack any traps or routes that this cycle's add. That deposit may then still be changing, by tenfold or more. What one reactant deposits otherwise is named at about that share, and etching is a net loss of the metal. Such rates assume an endless supply of gas. Self-limited growth needn't be saturated, since the cycle may clear the residues that stop a reactant by itself. A window is where growth is self-limited, the metal's share of the deposit is within 9 at.% of the film's, the precursor doesn't go on depositing with its residues, and no foreign solid is named. One is named only if it's favoured at the end of every dose (in unlimited growth, of the precursor's), among the elements and the incomplete set of compounds, nearly all binary, that were calculated. The face also has to hold over one atom a nm² of each of its foreign elements, even if only in whole ligands, so a solid may be favoured within a window too. Of several, the one that gains most for each of its atoms is named, though another may be more stable. Where the cycles swing, and no solid passes that test in all of them, one that passes it in over half of them is named. All four functionals put every checked deposition from a halide, a carbonyl or RuO4 too far uphill, by about half of its enthalpy's mean size, so a lack of growth, or etching, may be false even where they agree.", "doubt": "The precursor's carbon has no sink in the model's main runs, so any that stays shuts the face, and limits the growth by assumption. A lack of deposition by the precursor alone, or a window's upper end, is therefore no sign that it's stable. In the other limit, if its carbon can also become graphite with no barrier, which may be too easy, the precursor alone first goes on depositing at 375 °C in rev-vdW-DF2. Only bare C atoms and chains become graphite, so any other fragments can jam the face, and delay that by over 100 K. At 225 °C in optB88-vdW the cycles don't settle, but swing, and their mean is given. Such swings need the model's uniform layer, and may not be real. Up to 400 °C the film is etched as RuO4 in only some functionals (350 to 400 °C in RPBE), so that may be their error. Whether rev-vdW-DF2 has a window rests on which adsorbates are assumed to crowd each other.", "rev-vdW-DF2": {"outcomes": {"50 to 250 °C": "no growth of Ru, with solid RuO2 favoured", "325 to 650 °C": "self-limited growth"}, "°C": [100, 150, 200, 250, 300, 350, 400], "Ru in a cycle": [0, 0, 0, 0.013, 1.9, 1.9, 2.2], "Ru from the precursor alone, with no sink for its carbon": [0, 0, 0, 0, 0, 0, 0], "Ru from the precursor alone, if its residues can form solids, and its carbon graphite, with no barrier": [0, 0, 0, 0, 0, 0, 2.0], "C left in broken ligands by its first dose": [9.9, 20, 20, 20, 20, 20, 20], "at_250_°C_where_the_cycles_give_no_growth": {"left_on_each_nm2": {"O*": 16, "RuO(Cp)*": 3.0}, "most_limiting_step": "Ru(Cp)* → Ru(cyclo[CCHCHCHCH])* + H*, in the dose and purge of RuCp2. Its barrier on the bare face is 0.96 eV. Made ten times faster both ways, it raises the growth a few cycles later from 0.013 to 0.61, the most of 28 tried that pile up no residue. Over the last 20 of 200 more cycles the mean growth is 0.55 with that haste, and 0.013 without."}}, "r²SCAN+rVV10": {"outcomes": {"50 to 250 °C": "no growth of Ru, with solid RuO2 favoured", "275 to 325 °C": "self-limited growth, with solid RuO2 favoured", "350 to 650 °C": "self-limited growth"}, "°C": [100, 150, 200, 250, 300, 350, 400], "Ru in a cycle": [0, 0, 0, 0, 1.9, 1.9, 2.0], "Ru from the precursor alone, with no sink for its carbon": [0.0052, 0, 0, 0, 0, 0, 0], "Ru from the precursor alone, if its residues can form solids, and its carbon graphite, with no barrier": [0.0052, 0, 0, 0, 0, 0, 0.84], "C left in broken ligands by its first dose": [9.8, 19, 20, 20, 20, 20, 20], "at_250_°C_where_the_cycles_give_no_growth": {"left_on_each_nm2": {"O*": 16, "RuO(Cp)*": 3.0}, "most_limiting_step": "Ru(Cp)* → Ru(cyclo[CCHCHCHCH])* + H*, in the dose and purge of RuCp2. Its barrier on the bare face is 0.98 eV. Made ten times faster both ways, it raises the growth a few cycles later from 0.00014 to 0.00087, the most of 25 tried that pile up no residue. Over the last 20 of 200 more cycles the mean growth is 0.0008 with that haste, and 0.00015 without."}}, "optB88-vdW": {"outcomes": {"50 to 200 °C": "no growth of Ru, with solid RuO2 favoured", "250 °C": "no growth of Ru, with solid RuO2 favoured", "275 to 350 °C": "self-limited growth, with solid RuO2 favoured", "375 to 650 °C": "self-limited growth"}, "°C": [100, 150, 200, 250, 300, 350, 400], "Ru in a cycle": [0, 0, 0, 0, 1.9, 2.0, 2.1], "Ru from the precursor alone, with no sink for its carbon": [0.016, 0, 0, 0, 0, 0, 0], "Ru from the precursor alone, if its residues can form solids, and its carbon graphite, with no barrier": [0.016, 0, 0, 0, 0, 0.18, 2.0], "where_the_layer_swings_from_cycle_to_cycle_so_that_the_last_ones'_mean_is_given": "225 °C", "C left in broken ligands by its first dose": [9.4, 15, 20, 20, 20, 20, 20], "at_200_°C_where_the_cycles_give_no_growth": {"left_on_each_nm2": {"O*": 16, "CCHC*": 1.9, "CCHCHCHC*": 1.1, "CCHCHC*": 1.0}, "most_limiting_step": "None was confirmed. Making CCHCCHC* → CCHC* + CHC* ten times faster both ways raises the growth a few cycles later from 1.8e-08 to 0.0001, the most of 58 tried that pile up no residue, but that gain fades. Over the last 20 of 200 more cycles the mean growth is 6.8e-08 with that haste, and 1.9e-08 without. No other step was followed so long."}}, "RPBE": {"outcomes": {"50 to 325 °C": "no growth of Ru, with solid RuO2 favoured", "350 to 650 °C": "etching"}, "°C": [100, 150, 200, 250, 300, 350, 400], "Ru in a cycle": [0, 0, 0, 0, 0, -1.0, -1.1], "Ru from the precursor alone, with no sink for its carbon": [0, 0, 0, 0, 0, 0, 0], "Ru from the precursor alone, if its residues can form solids, and its carbon graphite, with no barrier": [0, 0, 0, 0, 0, 0, 0], "C left in broken ligands by its first dose": [0, 0, 0, 0, 0, 0, 0.011], "at_325_°C_where_the_cycles_give_no_growth": {"left_on_each_nm2": {"O*": 14}}}, "rev-vdW-DF2, if every adsorbate crowds every other": {"50 to 175 °C": "no growth of Ru, with solid RuO2 favoured", "200 to 400 °C": "no growth of Ru, with solid C favoured", "425 °C": "self-limited growth, with solid C favoured", "450 °C": "no growth of Ru, with solid C favoured", "475 to 575 °C": "self-limited growth, with solid C favoured", "600 to 650 °C": "etching"}}, "one_simulated_cycle": {"about": "Cycle 3 of rev-vdW-DF2's simulation at 375 °C, on each nm². Only the largest amounts are given.", "doses": [{"dose": "RuCp2", "gases_given_off_less_taken_up": {"H2(g)": 6.5, "CO(g)": 3.8, "CO2(g)": 3.0, "RuCp2(g)": -2.0, "H2O(g)": 0.61}, "left_after_its_purge": {"O*": 5.4, "CCHCHC*": 2.8, "C*": 1.1, "CCHC*": 0.41}}, {"dose": "O3", "gases_given_off_less_taken_up": {"O2(g)": 22000000, "O3(g)": -15000000, "CO2(g)": 14, "H2(g)": 2.6, "H2O(g)": 0.37}, "left_after_its_purge": {"O*": 16}}]}, "simulated_window_up_to_400_°C": {"rev-vdW-DF2": "325 to 400 °C", "r²SCAN+rVV10": "350 to 400 °C", "optB88-vdW": "375 to 400 °C", "RPBE": "none", "agreement": "The functionals disagree on whether there is one.", "rev-vdW-DF2, if every adsorbate crowds every other": "none", "what the precursor's own deposition leaves of each window if its carbon can also become graphite with no barrier": {"rev-vdW-DF2": "325 to 350 °C", "r²SCAN+rVV10": "350 to 375 °C", "optB88-vdW": "none"}, "caveat": "Within rev-vdW-DF2's window, a long dose of the precursor by itself favours solid C. It might go on decomposing on that solid, which the model can't show, so a real window may end far lower.", "solids_within_a_cycle": "At 375 °C rev-vdW-DF2 favours solid C after RuCp2, by 0.77 eV an atom; and RuO2 after O3, by 0.75 eV an atom. The model keeps such atoms on top, for another dose to remove, so a real film may be less pure, or that solid.", "self-limited growth, without the window's other conditions": {"rev-vdW-DF2": "275 to 400 °C", "r²SCAN+rVV10": "275 to 400 °C", "optB88-vdW": "225 and 275 to 400 °C", "RPBE": "none"}}}